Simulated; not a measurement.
{"series": "A molecule breaks one of a surface atom's bonds (the etchant: HF; the proton's relay: H₂O; the atom's end groups: (NH₂); the atom's bonds to the solid: 3; the kind of bond: an end group's)", "what_changes": "the surface and its site", "about": "These values are gathered from the members' own records, and the series may have further members that aren't given here. A pair of members is compared in the methods that have both. The methods disagree on it if two put it in opposite orders, each by more than any stated margin, and it's otherwise too close to tell if one is within that margin. Signs are counted likewise. A percentage is null where the mean size is within the margin. Agreement between methods doesn't show that they're right.", "quantities": [{"quantity": "the barrier from the lowest earlier minimum on the surface to the saddle, in eV", "methods_and_checks": [{"for": ["Si(100)-(2×1), with one NH₂ and one H on each dimer, and every NH₂ on the same side of the row; site 1; (*Si)₂(*SiH)Si(NH₂); bond to NH₂", "α-cristobalite SiO₂(101) with 4.9 NH₂ per nm²; site 1; (*O)₃Si(NH₂); bond to NH₂", "α-cristobalite SiO₂(101) with 4.9 single silanols per nm²; site 1; (*O)₃Si(NH₂); bond to NH₂", "β-Si₃N₄(10-10) with 4.5 NH₂ and 4.5 NH per nm²; site 1; (*N)₃Si(NH₂); bond to NH₂"], "about": "Plane-wave PAW DFT on slabs in VASP 6.6.1, with no zero-point terms. A learned potential proposed the structures, r²SCAN+rVV10 converged them, and any other method is a single point on those. Where 17 saddles from the same search were set against experiments, mostly for small molecules on silicon and metals, r²SCAN+rVV10's energy from the gas was off by 0.38 eV on average (70% of their mean size), and too low in 16. Against seven measured activation energies of eliminations from silanes, halodisilanes and germanes in the gas, r²SCAN+rVV10 with zero-point terms was off by 0.18 eV on average (8%), and missed our mark on the changes between like reactions (0.28 eV off, or about 100% of their mean size). On those molecules ωB97M-V (7%) and CCSD(T) (5%) met our marks. The highest step of one atom's removal didn't predict the measured activation energies of eight whole etches of Si and SiO₂, and missed our mark. Three of those, all by halogens or their atoms, had a stage for which no path to a stable product was found, and the other five were off by 0.8 eV on average (about 80%). These checks, and any counts of repeated searches, are from calculations in our DFT code, another code. The quickest 26 of 28 steps that were searched afresh in both codes had the same sort of outcome, though in one a search found only a part of the path. Their r²SCAN+rVV10 barriers and other energies differed by a mean 0.018 eV (under 2%), and by at most 0.05 eV but for two reaction energies (0.13 and 0.28 eV), whose searches probably found different products. The other 2 weren't compared. RPBE has no dispersion term, so can put a state that dispersion binds, as it does a large adsorbed molecule, far too high. The methods' agreement is therefore also counted without it. A value “on a cluster” is a hybrid's on the slab, corrected to the named method on a cluster that is cut from it, and so isn't independent of that hybrid's."}, {"for": ["amorphous Si₂N₂O with 1.7 NH₂, 3.4 OH and 3.4 NH per nm²; site 2; (*N)(*O)₂Si(NH₂); bond to NH₂", "amorphous Si₃N₄ with 4.3 NH₂ and 4.3 NH per nm²; site 1; (*N)₃Si(NH₂); bond to NH₂", "amorphous Si₃N₄ with 4.3 NH₂ and 4.3 NH per nm²; site 2; (*N)₂(*NH)Si(NH₂); bond to NH₂", "amorphous Si₃N₄ with 4.3 NH₂ and 4.3 NH per nm²; site 3; (*N)₃Si(NH₂); bond to NH₂"], "about": "Plane-wave PAW DFT on slabs in VASP 6.6.1, with no zero-point terms. A learned potential proposed the structures, r²SCAN+rVV10 converged them, and any other method is a single point on those. Where 17 saddles from the same search were set against experiments, mostly for small molecules on silicon and metals, r²SCAN+rVV10's energy from the gas was off by 0.38 eV on average (70% of their mean size), and too low in 16. Against seven measured activation energies of eliminations from silanes, halodisilanes and germanes in the gas, r²SCAN+rVV10 with zero-point terms was off by 0.18 eV on average (8%), and missed our mark on the changes between like reactions (0.28 eV off, or about 100% of their mean size). On those molecules ωB97M-V (7%) and CCSD(T) (5%) met our marks. The highest step of one atom's removal didn't predict the measured activation energies of eight whole etches of Si and SiO₂, and missed our mark. Three of those, all by halogens or their atoms, had a stage for which no path to a stable product was found, and the other five were off by 0.8 eV on average (about 80%). These checks, and any counts of repeated searches, are from calculations in our DFT code, another code. The quickest 26 of 28 steps that were searched afresh in both codes had the same sort of outcome, though in one a search found only a part of the path. Their r²SCAN+rVV10 barriers and other energies differed by a mean 0.018 eV (under 2%), and by at most 0.05 eV but for two reaction energies (0.13 and 0.28 eV), whose searches probably found different products. The other 2 weren't compared. RPBE has no dispersion term, so can put a state that dispersion binds, as it does a large adsorbed molecule, far too high. The methods' agreement is therefore also counted without it."}], "members": [{"member": "Si(100)-(2×1), with one NH₂ and one H on each dimer, and every NH₂ on the same side of the row; site 1; (*Si)₂(*SiH)Si(NH₂); bond to NH₂", "r²SCAN+rVV10": 0.53, "CCSD(T) on a cluster": 0.75, "HSE06-D3(BJ)": 0.61, "rev-vdW-DF2": 0.48, "RPBE": 0.46, "ωB97M-V on a cluster": 0.68}, {"member": "amorphous Si₂N₂O with 1.7 NH₂, 3.4 OH and 3.4 NH per nm²; site 2; (*N)(*O)₂Si(NH₂); bond to NH₂", "note": "Its own record lists a doubt.", "r²SCAN+rVV10": 0.65, "HSE06-D3(BJ)": 0.78, "rev-vdW-DF2": 0.66, "RPBE": 0.89}, {"member": "amorphous Si₃N₄ with 4.3 NH₂ and 4.3 NH per nm²; site 1; (*N)₃Si(NH₂); bond to NH₂", "note": "Only a later part of the step has a saddle."}, {"member": "amorphous Si₃N₄ with 4.3 NH₂ and 4.3 NH per nm²; site 2; (*N)₂(*NH)Si(NH₂); bond to NH₂", "note": "Only a part of the step has a saddle."}, {"member": "amorphous Si₃N₄ with 4.3 NH₂ and 4.3 NH per nm²; site 3; (*N)₃Si(NH₂); bond to NH₂", "note": "Only a later part of the step has a saddle."}, {"member": "α-cristobalite SiO₂(101) with 4.9 NH₂ per nm²; site 1; (*O)₃Si(NH₂); bond to NH₂", "note": "Its own record lists a doubt.", "r²SCAN+rVV10": 0.78, "CCSD(T) on a cluster": 0.92, "HSE06-D3(BJ)": 0.86, "rev-vdW-DF2": 0.74, "RPBE": 0.88, "ωB97M-V on a cluster": 0.84}, {"member": "α-cristobalite SiO₂(101) with 4.9 single silanols per nm²; site 1; (*O)₃Si(NH₂); bond to NH₂", "note": "Its own record lists a doubt. In its adsorbed complex a proton is shared or has passed to a base.", "r²SCAN+rVV10": 0.75, "CCSD(T) on a cluster": 0.88, "HSE06-D3(BJ)": 0.87, "rev-vdW-DF2": 0.72, "RPBE": 0.94, "ωB97M-V on a cluster": 0.81}, {"member": "β-Si₃N₄(10-10) with 4.5 NH₂ and 4.5 NH per nm²; site 1; (*N)₃Si(NH₂); bond to NH₂", "note": "In its adsorbed complex a proton is shared or has passed to a base.", "r²SCAN+rVV10": 0.84, "CCSD(T) on a cluster": 0.86, "HSE06-D3(BJ)": 0.95, "rev-vdW-DF2": 0.84, "RPBE": 0.95, "ωB97M-V on a cluster": 0.82}], "agreement": {"margin": 0.03, "all methods but CCSD(T) on a cluster and RPBE and ωB97M-V on a cluster": {"on_each_member's_sign": {"agree": 5, "disagree": 0}, "on_each_pair's_order": {"agree": 9, "disagree": 0, "too_close_to_tell": 1}}, "all methods": {"on_each_member's_sign": {"agree": 5, "disagree": 0}, "on_each_pair's_order": {"agree": 6, "disagree": 2, "too_close_to_tell": 2}}, "HSE06-D3(BJ) against r²SCAN+rVV10": {"on_each_member's_sign": {"agree": 5, "disagree": 0}, "on_each_pair's_order": {"agree": 9, "disagree": 0, "too_close_to_tell": 1}, "mean_difference": 0.104, "mean_absolute_difference_as_percent_of_the_mean_size": 14.6, "mean_absolute_difference_in_changes_between_members_as_percent_of_their_mean_size": 18.7}, "rev-vdW-DF2 against r²SCAN+rVV10": {"on_each_member's_sign": {"agree": 5, "disagree": 0}, "on_each_pair's_order": {"agree": 9, "disagree": 0, "too_close_to_tell": 1}, "mean_difference": -0.022, "mean_absolute_difference_as_percent_of_the_mean_size": 3.7, "mean_absolute_difference_in_changes_between_members_as_percent_of_their_mean_size": 21.3}, "RPBE against r²SCAN+rVV10": {"on_each_member's_sign": {"agree": 5, "disagree": 0}, "on_each_pair's_order": {"agree": 7, "disagree": 0, "too_close_to_tell": 3}, "mean_difference": 0.114, "mean_absolute_difference_as_percent_of_the_mean_size": 20.0, "mean_absolute_difference_in_changes_between_members_as_percent_of_their_mean_size": 94.7}, "CCSD(T) on a cluster against r²SCAN+rVV10": {"on_each_member's_sign": {"agree": 4, "disagree": 0}, "on_each_pair's_order": {"agree": 3, "disagree": 1, "too_close_to_tell": 2}, "mean_difference": 0.128, "mean_absolute_difference_as_percent_of_the_mean_size": 17.6, "mean_absolute_difference_in_changes_between_members_as_percent_of_their_mean_size": 63.5}, "ωB97M-V on a cluster against r²SCAN+rVV10": {"on_each_member's_sign": {"agree": 4, "disagree": 0}, "on_each_pair's_order": {"agree": 3, "disagree": 0, "too_close_to_tell": 3}, "mean_difference": 0.0625, "mean_absolute_difference_as_percent_of_the_mean_size": 10.0, "mean_absolute_difference_in_changes_between_members_as_percent_of_their_mean_size": 53.1}}}, {"quantity": "the largest rise on the whole way from the reactants to the products, any desorption included, in eV", "methods_and_checks": [{"for": ["Si(100)-(2×1), with one NH₂ and one H on each dimer, and every NH₂ on the same side of the row; site 1; (*Si)₂(*SiH)Si(NH₂); bond to NH₂", "α-cristobalite SiO₂(101) with 4.9 NH₂ per nm²; site 1; (*O)₃Si(NH₂); bond to NH₂", "α-cristobalite SiO₂(101) with 4.9 single silanols per nm²; site 1; (*O)₃Si(NH₂); bond to NH₂", "β-Si₃N₄(10-10) with 4.5 NH₂ and 4.5 NH per nm²; site 1; (*N)₃Si(NH₂); bond to NH₂"], "about": "Plane-wave PAW DFT on slabs in VASP 6.6.1, with no zero-point terms. A learned potential proposed the structures, r²SCAN+rVV10 converged them, and any other method is a single point on those. Where 17 saddles from the same search were set against experiments, mostly for small molecules on silicon and metals, r²SCAN+rVV10's energy from the gas was off by 0.38 eV on average (70% of their mean size), and too low in 16. Against seven measured activation energies of eliminations from silanes, halodisilanes and germanes in the gas, r²SCAN+rVV10 with zero-point terms was off by 0.18 eV on average (8%), and missed our mark on the changes between like reactions (0.28 eV off, or about 100% of their mean size). On those molecules ωB97M-V (7%) and CCSD(T) (5%) met our marks. The highest step of one atom's removal didn't predict the measured activation energies of eight whole etches of Si and SiO₂, and missed our mark. Three of those, all by halogens or their atoms, had a stage for which no path to a stable product was found, and the other five were off by 0.8 eV on average (about 80%). These checks, and any counts of repeated searches, are from calculations in our DFT code, another code. The quickest 26 of 28 steps that were searched afresh in both codes had the same sort of outcome, though in one a search found only a part of the path. Their r²SCAN+rVV10 barriers and other energies differed by a mean 0.018 eV (under 2%), and by at most 0.05 eV but for two reaction energies (0.13 and 0.28 eV), whose searches probably found different products. The other 2 weren't compared. RPBE has no dispersion term, so can put a state that dispersion binds, as it does a large adsorbed molecule, far too high. The methods' agreement is therefore also counted without it. A value “on a cluster” is a hybrid's on the slab, corrected to the named method on a cluster that is cut from it, and so isn't independent of that hybrid's."}, {"for": ["amorphous Si₂N₂O with 1.7 NH₂, 3.4 OH and 3.4 NH per nm²; site 2; (*N)(*O)₂Si(NH₂); bond to NH₂", "amorphous Si₃N₄ with 4.3 NH₂ and 4.3 NH per nm²; site 1; (*N)₃Si(NH₂); bond to NH₂", "amorphous Si₃N₄ with 4.3 NH₂ and 4.3 NH per nm²; site 2; (*N)₂(*NH)Si(NH₂); bond to NH₂", "amorphous Si₃N₄ with 4.3 NH₂ and 4.3 NH per nm²; site 3; (*N)₃Si(NH₂); bond to NH₂"], "about": "Plane-wave PAW DFT on slabs in VASP 6.6.1, with no zero-point terms. A learned potential proposed the structures, r²SCAN+rVV10 converged them, and any other method is a single point on those. Where 17 saddles from the same search were set against experiments, mostly for small molecules on silicon and metals, r²SCAN+rVV10's energy from the gas was off by 0.38 eV on average (70% of their mean size), and too low in 16. Against seven measured activation energies of eliminations from silanes, halodisilanes and germanes in the gas, r²SCAN+rVV10 with zero-point terms was off by 0.18 eV on average (8%), and missed our mark on the changes between like reactions (0.28 eV off, or about 100% of their mean size). On those molecules ωB97M-V (7%) and CCSD(T) (5%) met our marks. The highest step of one atom's removal didn't predict the measured activation energies of eight whole etches of Si and SiO₂, and missed our mark. Three of those, all by halogens or their atoms, had a stage for which no path to a stable product was found, and the other five were off by 0.8 eV on average (about 80%). These checks, and any counts of repeated searches, are from calculations in our DFT code, another code. The quickest 26 of 28 steps that were searched afresh in both codes had the same sort of outcome, though in one a search found only a part of the path. Their r²SCAN+rVV10 barriers and other energies differed by a mean 0.018 eV (under 2%), and by at most 0.05 eV but for two reaction energies (0.13 and 0.28 eV), whose searches probably found different products. The other 2 weren't compared. RPBE has no dispersion term, so can put a state that dispersion binds, as it does a large adsorbed molecule, far too high. The methods' agreement is therefore also counted without it."}], "members": [{"member": "Si(100)-(2×1), with one NH₂ and one H on each dimer, and every NH₂ on the same side of the row; site 1; (*Si)₂(*SiH)Si(NH₂); bond to NH₂", "note": "It includes the relay's own desorption.", "r²SCAN+rVV10": 0.76, "CCSD(T) on a cluster": 0.75, "HSE06-D3(BJ)": 0.72, "rev-vdW-DF2": 0.71, "RPBE": 0.46, "ωB97M-V on a cluster": 0.71}, {"member": "amorphous Si₂N₂O with 1.7 NH₂, 3.4 OH and 3.4 NH per nm²; site 2; (*N)(*O)₂Si(NH₂); bond to NH₂", "note": "Its own record lists a doubt. It includes the relay's own desorption.", "r²SCAN+rVV10": 1.25, "HSE06-D3(BJ)": 1.22, "rev-vdW-DF2": 1.19, "RPBE": 0.89}, {"member": "amorphous Si₃N₄ with 4.3 NH₂ and 4.3 NH per nm²; site 1; (*N)₃Si(NH₂); bond to NH₂", "note": "Only a later part of the step has a saddle."}, {"member": "amorphous Si₃N₄ with 4.3 NH₂ and 4.3 NH per nm²; site 2; (*N)₂(*NH)Si(NH₂); bond to NH₂", "note": "Only a part of the step has a saddle."}, {"member": "amorphous Si₃N₄ with 4.3 NH₂ and 4.3 NH per nm²; site 3; (*N)₃Si(NH₂); bond to NH₂", "note": "Only a later part of the step has a saddle."}, {"member": "α-cristobalite SiO₂(101) with 4.9 NH₂ per nm²; site 1; (*O)₃Si(NH₂); bond to NH₂", "note": "Its own record lists a doubt. It includes the relay's own desorption.", "r²SCAN+rVV10": 0.9, "CCSD(T) on a cluster": 0.92, "HSE06-D3(BJ)": 0.86, "rev-vdW-DF2": 0.81, "RPBE": 0.88, "ωB97M-V on a cluster": 0.84}, {"member": "α-cristobalite SiO₂(101) with 4.9 single silanols per nm²; site 1; (*O)₃Si(NH₂); bond to NH₂", "note": "Its own record lists a doubt. In its adsorbed complex a proton is shared or has passed to a base. It includes the relay's own desorption.", "r²SCAN+rVV10": 1.3, "CCSD(T) on a cluster": 1.17, "HSE06-D3(BJ)": 1.24, "rev-vdW-DF2": 1.26, "RPBE": 0.94, "ωB97M-V on a cluster": 1.19}, {"member": "β-Si₃N₄(10-10) with 4.5 NH₂ and 4.5 NH per nm²; site 1; (*N)₃Si(NH₂); bond to NH₂", "note": "In its adsorbed complex a proton is shared or has passed to a base. It includes the relay's own desorption. In r²SCAN+rVV10 its surface after the step lies 0.16 eV above the lowest product found, so a better way to the gas may need up to that much less.", "r²SCAN+rVV10": 1.08, "CCSD(T) on a cluster": 1.03, "HSE06-D3(BJ)": 1.05, "rev-vdW-DF2": 1.06, "RPBE": 0.95, "ωB97M-V on a cluster": 1.04}], "agreement": {"margin": 0.03, "all methods but CCSD(T) on a cluster and RPBE and ωB97M-V on a cluster": {"on_each_member's_sign": {"agree": 5, "disagree": 0}, "on_each_pair's_order": {"agree": 9, "disagree": 0, "too_close_to_tell": 1}}, "all methods": {"on_each_member's_sign": {"agree": 5, "disagree": 0}, "on_each_pair's_order": {"agree": 6, "disagree": 1, "too_close_to_tell": 3}}, "HSE06-D3(BJ) against r²SCAN+rVV10": {"on_each_member's_sign": {"agree": 5, "disagree": 0}, "on_each_pair's_order": {"agree": 9, "disagree": 0, "too_close_to_tell": 1}, "mean_difference": -0.04, "mean_absolute_difference_as_percent_of_the_mean_size": 3.8, "mean_absolute_difference_in_changes_between_members_as_percent_of_their_mean_size": 4.9}, "rev-vdW-DF2 against r²SCAN+rVV10": {"on_each_member's_sign": {"agree": 5, "disagree": 0}, "on_each_pair's_order": {"agree": 10, "disagree": 0}, "mean_difference": -0.052, "mean_absolute_difference_as_percent_of_the_mean_size": 4.9, "mean_absolute_difference_in_changes_between_members_as_percent_of_their_mean_size": 11.2}, "RPBE against r²SCAN+rVV10": {"on_each_member's_sign": {"agree": 5, "disagree": 0}, "on_each_pair's_order": {"agree": 7, "disagree": 1, "too_close_to_tell": 2}, "mean_difference": -0.234, "mean_absolute_difference_as_percent_of_the_mean_size": 22.1, "mean_absolute_difference_in_changes_between_members_as_percent_of_their_mean_size": 63.6}, "CCSD(T) on a cluster against r²SCAN+rVV10": {"on_each_member's_sign": {"agree": 4, "disagree": 0}, "on_each_pair's_order": {"agree": 6, "disagree": 0}, "mean_difference": -0.0425, "mean_absolute_difference_as_percent_of_the_mean_size": 5.2, "mean_absolute_difference_in_changes_between_members_as_percent_of_their_mean_size": 27.2}, "ωB97M-V on a cluster against r²SCAN+rVV10": {"on_each_member's_sign": {"agree": 4, "disagree": 0}, "on_each_pair's_order": {"agree": 6, "disagree": 0}, "mean_difference": -0.065, "mean_absolute_difference_as_percent_of_the_mean_size": 6.4, "mean_absolute_difference_in_changes_between_members_as_percent_of_their_mean_size": 12.2}}}, {"quantity": "the saddle's energy from the gas, in eV", "methods_and_checks": [{"for": ["Si(100)-(2×1), with one NH₂ and one H on each dimer, and every NH₂ on the same side of the row; site 1; (*Si)₂(*SiH)Si(NH₂); bond to NH₂", "α-cristobalite SiO₂(101) with 4.9 NH₂ per nm²; site 1; (*O)₃Si(NH₂); bond to NH₂", "α-cristobalite SiO₂(101) with 4.9 single silanols per nm²; site 1; (*O)₃Si(NH₂); bond to NH₂", "β-Si₃N₄(10-10) with 4.5 NH₂ and 4.5 NH per nm²; site 1; (*N)₃Si(NH₂); bond to NH₂"], "about": "Plane-wave PAW DFT on slabs in VASP 6.6.1, with no zero-point terms. A learned potential proposed the structures, r²SCAN+rVV10 converged them, and any other method is a single point on those. Where 17 saddles from the same search were set against experiments, mostly for small molecules on silicon and metals, r²SCAN+rVV10's energy from the gas was off by 0.38 eV on average (70% of their mean size), and too low in 16. Against seven measured activation energies of eliminations from silanes, halodisilanes and germanes in the gas, r²SCAN+rVV10 with zero-point terms was off by 0.18 eV on average (8%), and missed our mark on the changes between like reactions (0.28 eV off, or about 100% of their mean size). On those molecules ωB97M-V (7%) and CCSD(T) (5%) met our marks. The highest step of one atom's removal didn't predict the measured activation energies of eight whole etches of Si and SiO₂, and missed our mark. Three of those, all by halogens or their atoms, had a stage for which no path to a stable product was found, and the other five were off by 0.8 eV on average (about 80%). These checks, and any counts of repeated searches, are from calculations in our DFT code, another code. The quickest 26 of 28 steps that were searched afresh in both codes had the same sort of outcome, though in one a search found only a part of the path. Their r²SCAN+rVV10 barriers and other energies differed by a mean 0.018 eV (under 2%), and by at most 0.05 eV but for two reaction energies (0.13 and 0.28 eV), whose searches probably found different products. The other 2 weren't compared. RPBE has no dispersion term, so can put a state that dispersion binds, as it does a large adsorbed molecule, far too high. The methods' agreement is therefore also counted without it. A value “on a cluster” is a hybrid's on the slab, corrected to the named method on a cluster that is cut from it, and so isn't independent of that hybrid's."}, {"for": ["amorphous Si₂N₂O with 1.7 NH₂, 3.4 OH and 3.4 NH per nm²; site 2; (*N)(*O)₂Si(NH₂); bond to NH₂", "amorphous Si₃N₄ with 4.3 NH₂ and 4.3 NH per nm²; site 1; (*N)₃Si(NH₂); bond to NH₂", "amorphous Si₃N₄ with 4.3 NH₂ and 4.3 NH per nm²; site 2; (*N)₂(*NH)Si(NH₂); bond to NH₂", "amorphous Si₃N₄ with 4.3 NH₂ and 4.3 NH per nm²; site 3; (*N)₃Si(NH₂); bond to NH₂"], "about": "Plane-wave PAW DFT on slabs in VASP 6.6.1, with no zero-point terms. A learned potential proposed the structures, r²SCAN+rVV10 converged them, and any other method is a single point on those. Where 17 saddles from the same search were set against experiments, mostly for small molecules on silicon and metals, r²SCAN+rVV10's energy from the gas was off by 0.38 eV on average (70% of their mean size), and too low in 16. Against seven measured activation energies of eliminations from silanes, halodisilanes and germanes in the gas, r²SCAN+rVV10 with zero-point terms was off by 0.18 eV on average (8%), and missed our mark on the changes between like reactions (0.28 eV off, or about 100% of their mean size). On those molecules ωB97M-V (7%) and CCSD(T) (5%) met our marks. The highest step of one atom's removal didn't predict the measured activation energies of eight whole etches of Si and SiO₂, and missed our mark. Three of those, all by halogens or their atoms, had a stage for which no path to a stable product was found, and the other five were off by 0.8 eV on average (about 80%). These checks, and any counts of repeated searches, are from calculations in our DFT code, another code. The quickest 26 of 28 steps that were searched afresh in both codes had the same sort of outcome, though in one a search found only a part of the path. Their r²SCAN+rVV10 barriers and other energies differed by a mean 0.018 eV (under 2%), and by at most 0.05 eV but for two reaction energies (0.13 and 0.28 eV), whose searches probably found different products. The other 2 weren't compared. RPBE has no dispersion term, so can put a state that dispersion binds, as it does a large adsorbed molecule, far too high. The methods' agreement is therefore also counted without it."}], "members": [{"member": "Si(100)-(2×1), with one NH₂ and one H on each dimer, and every NH₂ on the same side of the row; site 1; (*Si)₂(*SiH)Si(NH₂); bond to NH₂", "r²SCAN+rVV10": -0.91, "CCSD(T) on a cluster": -0.46, "HSE06-D3(BJ)": -0.72, "rev-vdW-DF2": -0.88, "RPBE": -0.13, "ωB97M-V on a cluster": -0.6}, {"member": "amorphous Si₂N₂O with 1.7 NH₂, 3.4 OH and 3.4 NH per nm²; site 2; (*N)(*O)₂Si(NH₂); bond to NH₂", "note": "Its own record lists a doubt.", "r²SCAN+rVV10": -1.07, "HSE06-D3(BJ)": -0.8, "rev-vdW-DF2": -0.98, "RPBE": -0.01}, {"member": "amorphous Si₃N₄ with 4.3 NH₂ and 4.3 NH per nm²; site 1; (*N)₃Si(NH₂); bond to NH₂", "note": "Only a later part of the step has a saddle."}, {"member": "amorphous Si₃N₄ with 4.3 NH₂ and 4.3 NH per nm²; site 2; (*N)₂(*NH)Si(NH₂); bond to NH₂", "note": "Only a part of the step has a saddle."}, {"member": "amorphous Si₃N₄ with 4.3 NH₂ and 4.3 NH per nm²; site 3; (*N)₃Si(NH₂); bond to NH₂", "note": "Only a later part of the step has a saddle."}, {"member": "α-cristobalite SiO₂(101) with 4.9 NH₂ per nm²; site 1; (*O)₃Si(NH₂); bond to NH₂", "note": "Its own record lists a doubt.", "r²SCAN+rVV10": -0.59, "CCSD(T) on a cluster": -0.24, "HSE06-D3(BJ)": -0.42, "rev-vdW-DF2": -0.54, "RPBE": 0.14, "ωB97M-V on a cluster": -0.37}, {"member": "α-cristobalite SiO₂(101) with 4.9 single silanols per nm²; site 1; (*O)₃Si(NH₂); bond to NH₂", "note": "Its own record lists a doubt. In its adsorbed complex a proton is shared or has passed to a base.", "r²SCAN+rVV10": -0.9, "CCSD(T) on a cluster": -0.53, "HSE06-D3(BJ)": -0.68, "rev-vdW-DF2": -0.81, "RPBE": -0.05, "ωB97M-V on a cluster": -0.66}, {"member": "β-Si₃N₄(10-10) with 4.5 NH₂ and 4.5 NH per nm²; site 1; (*N)₃Si(NH₂); bond to NH₂", "note": "In its adsorbed complex a proton is shared or has passed to a base.", "r²SCAN+rVV10": -0.95, "CCSD(T) on a cluster": -0.66, "HSE06-D3(BJ)": -0.75, "rev-vdW-DF2": -0.89, "RPBE": -0.07, "ωB97M-V on a cluster": -0.82}], "agreement": {"margin": 0.03, "all methods but CCSD(T) on a cluster and RPBE and ωB97M-V on a cluster": {"on_each_member's_sign": {"agree": 5, "disagree": 0}, "on_each_pair's_order": {"agree": 8, "disagree": 0, "too_close_to_tell": 2}}, "all methods": {"on_each_member's_sign": {"agree": 3, "disagree": 1, "too_close_to_tell": 1}, "on_each_pair's_order": {"agree": 4, "disagree": 5, "too_close_to_tell": 1}}, "HSE06-D3(BJ) against r²SCAN+rVV10": {"on_each_member's_sign": {"agree": 5, "disagree": 0}, "on_each_pair's_order": {"agree": 8, "disagree": 0, "too_close_to_tell": 2}, "mean_difference": 0.21, "mean_absolute_difference_as_percent_of_the_mean_size": 23.8, "mean_absolute_difference_in_changes_between_members_as_percent_of_their_mean_size": 22.8}, "rev-vdW-DF2 against r²SCAN+rVV10": {"on_each_member's_sign": {"agree": 5, "disagree": 0}, "on_each_pair's_order": {"agree": 8, "disagree": 0, "too_close_to_tell": 2}, "mean_difference": 0.064, "mean_absolute_difference_as_percent_of_the_mean_size": 7.2, "mean_absolute_difference_in_changes_between_members_as_percent_of_their_mean_size": 15.8}, "RPBE against r²SCAN+rVV10": {"on_each_member's_sign": {"agree": 3, "disagree": 1, "too_close_to_tell": 1}, "on_each_pair's_order": {"agree": 4, "disagree": 4, "too_close_to_tell": 2}, "mean_difference": 0.86, "mean_absolute_difference_as_percent_of_the_mean_size": 97.3, "mean_absolute_difference_in_changes_between_members_as_percent_of_their_mean_size": 75.2}, "CCSD(T) on a cluster against r²SCAN+rVV10": {"on_each_member's_sign": {"agree": 4, "disagree": 0}, "on_each_pair's_order": {"agree": 5, "disagree": 0, "too_close_to_tell": 1}, "mean_difference": 0.365, "mean_absolute_difference_as_percent_of_the_mean_size": 43.6, "mean_absolute_difference_in_changes_between_members_as_percent_of_their_mean_size": 45.9}, "ωB97M-V on a cluster against r²SCAN+rVV10": {"on_each_member's_sign": {"agree": 4, "disagree": 0}, "on_each_pair's_order": {"agree": 5, "disagree": 0, "too_close_to_tell": 1}, "mean_difference": 0.225, "mean_absolute_difference_as_percent_of_the_mean_size": 26.9, "mean_absolute_difference_in_changes_between_members_as_percent_of_their_mean_size": 51.4}}}, {"quantity": "the adsorption energy, in eV", "methods_and_checks": [{"for": ["Si(100)-(2×1), with one NH₂ and one H on each dimer, and every NH₂ on the same side of the row; site 1; (*Si)₂(*SiH)Si(NH₂); bond to NH₂", "α-cristobalite SiO₂(101) with 4.9 NH₂ per nm²; site 1; (*O)₃Si(NH₂); bond to NH₂", "α-cristobalite SiO₂(101) with 4.9 single silanols per nm²; site 1; (*O)₃Si(NH₂); bond to NH₂", "β-Si₃N₄(10-10) with 4.5 NH₂ and 4.5 NH per nm²; site 1; (*N)₃Si(NH₂); bond to NH₂"], "about": "Plane-wave PAW DFT on slabs in VASP 6.6.1, with no zero-point terms. A learned potential proposed the structures, r²SCAN+rVV10 converged them, and any other method is a single point on those. Where 17 saddles from the same search were set against experiments, mostly for small molecules on silicon and metals, r²SCAN+rVV10's energy from the gas was off by 0.38 eV on average (70% of their mean size), and too low in 16. Against seven measured activation energies of eliminations from silanes, halodisilanes and germanes in the gas, r²SCAN+rVV10 with zero-point terms was off by 0.18 eV on average (8%), and missed our mark on the changes between like reactions (0.28 eV off, or about 100% of their mean size). On those molecules ωB97M-V (7%) and CCSD(T) (5%) met our marks. The highest step of one atom's removal didn't predict the measured activation energies of eight whole etches of Si and SiO₂, and missed our mark. Three of those, all by halogens or their atoms, had a stage for which no path to a stable product was found, and the other five were off by 0.8 eV on average (about 80%). These checks, and any counts of repeated searches, are from calculations in our DFT code, another code. The quickest 26 of 28 steps that were searched afresh in both codes had the same sort of outcome, though in one a search found only a part of the path. Their r²SCAN+rVV10 barriers and other energies differed by a mean 0.018 eV (under 2%), and by at most 0.05 eV but for two reaction energies (0.13 and 0.28 eV), whose searches probably found different products. The other 2 weren't compared. RPBE has no dispersion term, so can put a state that dispersion binds, as it does a large adsorbed molecule, far too high. The methods' agreement is therefore also counted without it. A value “on a cluster” is a hybrid's on the slab, corrected to the named method on a cluster that is cut from it, and so isn't independent of that hybrid's."}, {"for": ["amorphous Si₂N₂O with 1.7 NH₂, 3.4 OH and 3.4 NH per nm²; site 2; (*N)(*O)₂Si(NH₂); bond to NH₂", "amorphous Si₃N₄ with 4.3 NH₂ and 4.3 NH per nm²; site 1; (*N)₃Si(NH₂); bond to NH₂", "amorphous Si₃N₄ with 4.3 NH₂ and 4.3 NH per nm²; site 2; (*N)₂(*NH)Si(NH₂); bond to NH₂", "amorphous Si₃N₄ with 4.3 NH₂ and 4.3 NH per nm²; site 3; (*N)₃Si(NH₂); bond to NH₂"], "about": "Plane-wave PAW DFT on slabs in VASP 6.6.1, with no zero-point terms. A learned potential proposed the structures, r²SCAN+rVV10 converged them, and any other method is a single point on those. Where 17 saddles from the same search were set against experiments, mostly for small molecules on silicon and metals, r²SCAN+rVV10's energy from the gas was off by 0.38 eV on average (70% of their mean size), and too low in 16. Against seven measured activation energies of eliminations from silanes, halodisilanes and germanes in the gas, r²SCAN+rVV10 with zero-point terms was off by 0.18 eV on average (8%), and missed our mark on the changes between like reactions (0.28 eV off, or about 100% of their mean size). On those molecules ωB97M-V (7%) and CCSD(T) (5%) met our marks. The highest step of one atom's removal didn't predict the measured activation energies of eight whole etches of Si and SiO₂, and missed our mark. Three of those, all by halogens or their atoms, had a stage for which no path to a stable product was found, and the other five were off by 0.8 eV on average (about 80%). These checks, and any counts of repeated searches, are from calculations in our DFT code, another code. The quickest 26 of 28 steps that were searched afresh in both codes had the same sort of outcome, though in one a search found only a part of the path. Their r²SCAN+rVV10 barriers and other energies differed by a mean 0.018 eV (under 2%), and by at most 0.05 eV but for two reaction energies (0.13 and 0.28 eV), whose searches probably found different products. The other 2 weren't compared. RPBE has no dispersion term, so can put a state that dispersion binds, as it does a large adsorbed molecule, far too high. The methods' agreement is therefore also counted without it."}], "members": [{"member": "Si(100)-(2×1), with one NH₂ and one H on each dimer, and every NH₂ on the same side of the row; site 1; (*Si)₂(*SiH)Si(NH₂); bond to NH₂", "r²SCAN+rVV10": -1.44, "CCSD(T) on a cluster": -1.21, "HSE06-D3(BJ)": -1.33, "rev-vdW-DF2": -1.37, "RPBE": -0.59, "ωB97M-V on a cluster": -1.28}, {"member": "amorphous Si₂N₂O with 1.7 NH₂, 3.4 OH and 3.4 NH per nm²; site 2; (*N)(*O)₂Si(NH₂); bond to NH₂", "note": "Its own record lists a doubt.", "r²SCAN+rVV10": -1.72, "HSE06-D3(BJ)": -1.58, "rev-vdW-DF2": -1.64, "RPBE": -0.91}, {"member": "amorphous Si₃N₄ with 4.3 NH₂ and 4.3 NH per nm²; site 1; (*N)₃Si(NH₂); bond to NH₂", "note": "Its own record lists a doubt. Its path starts with one bond already parted, for which no saddle was located.", "r²SCAN+rVV10": -1.74, "HSE06-D3(BJ)": -1.69, "rev-vdW-DF2": -1.68, "RPBE": -1.02}, {"member": "amorphous Si₃N₄ with 4.3 NH₂ and 4.3 NH per nm²; site 2; (*N)₂(*NH)Si(NH₂); bond to NH₂", "note": "Its own record lists a doubt.", "r²SCAN+rVV10": -1.74, "HSE06-D3(BJ)": -1.69, "rev-vdW-DF2": -1.68, "RPBE": -1.02}, {"member": "amorphous Si₃N₄ with 4.3 NH₂ and 4.3 NH per nm²; site 3; (*N)₃Si(NH₂); bond to NH₂", "note": "Its own record lists a doubt. Its path starts with one bond already parted, for which no saddle was located.", "r²SCAN+rVV10": -1.69, "HSE06-D3(BJ)": -1.6, "rev-vdW-DF2": -1.58, "RPBE": -0.73}, {"member": "α-cristobalite SiO₂(101) with 4.9 NH₂ per nm²; site 1; (*O)₃Si(NH₂); bond to NH₂", "note": "Its own record lists a doubt.", "r²SCAN+rVV10": -1.37, "CCSD(T) on a cluster": -1.15, "HSE06-D3(BJ)": -1.28, "rev-vdW-DF2": -1.28, "RPBE": -0.73, "ωB97M-V on a cluster": -1.21}, {"member": "α-cristobalite SiO₂(101) with 4.9 single silanols per nm²; site 1; (*O)₃Si(NH₂); bond to NH₂", "note": "Its own record lists a doubt. In its adsorbed complex a proton is shared or has passed to a base.", "r²SCAN+rVV10": -1.65, "CCSD(T) on a cluster": -1.4, "HSE06-D3(BJ)": -1.55, "rev-vdW-DF2": -1.53, "RPBE": -0.99, "ωB97M-V on a cluster": -1.47}, {"member": "β-Si₃N₄(10-10) with 4.5 NH₂ and 4.5 NH per nm²; site 1; (*N)₃Si(NH₂); bond to NH₂", "note": "In its adsorbed complex a proton is shared or has passed to a base.", "r²SCAN+rVV10": -1.79, "CCSD(T) on a cluster": -1.52, "HSE06-D3(BJ)": -1.7, "rev-vdW-DF2": -1.74, "RPBE": -1.02, "ωB97M-V on a cluster": -1.63}], "agreement": {"margin": 0.03, "all methods but CCSD(T) on a cluster and RPBE and ωB97M-V on a cluster": {"on_each_member's_sign": {"agree": 8, "disagree": 0}, "on_each_pair's_order": {"agree": 21, "disagree": 0, "too_close_to_tell": 7}}, "all methods": {"on_each_member's_sign": {"agree": 8, "disagree": 0}, "on_each_pair's_order": {"agree": 15, "disagree": 3, "too_close_to_tell": 10}}, "HSE06-D3(BJ) against r²SCAN+rVV10": {"on_each_member's_sign": {"agree": 8, "disagree": 0}, "on_each_pair's_order": {"agree": 21, "disagree": 0, "too_close_to_tell": 7}, "mean_difference": 0.09, "mean_absolute_difference_as_percent_of_the_mean_size": 5.5, "mean_absolute_difference_in_changes_between_members_as_percent_of_their_mean_size": 20.3}, "rev-vdW-DF2 against r²SCAN+rVV10": {"on_each_member's_sign": {"agree": 8, "disagree": 0}, "on_each_pair's_order": {"agree": 24, "disagree": 0, "too_close_to_tell": 4}, "mean_difference": 0.08, "mean_absolute_difference_as_percent_of_the_mean_size": 4.9, "mean_absolute_difference_in_changes_between_members_as_percent_of_their_mean_size": 17.7}, "RPBE against r²SCAN+rVV10": {"on_each_member's_sign": {"agree": 8, "disagree": 0}, "on_each_pair's_order": {"agree": 15, "disagree": 3, "too_close_to_tell": 10}, "mean_difference": 0.766, "mean_absolute_difference_as_percent_of_the_mean_size": 46.7, "mean_absolute_difference_in_changes_between_members_as_percent_of_their_mean_size": 74.1}, "CCSD(T) on a cluster against r²SCAN+rVV10": {"on_each_member's_sign": {"agree": 4, "disagree": 0}, "on_each_pair's_order": {"agree": 6, "disagree": 0}, "mean_difference": 0.243, "mean_absolute_difference_as_percent_of_the_mean_size": 15.5, "mean_absolute_difference_in_changes_between_members_as_percent_of_their_mean_size": 11.6}, "ωB97M-V on a cluster against r²SCAN+rVV10": {"on_each_member's_sign": {"agree": 4, "disagree": 0}, "on_each_pair's_order": {"agree": 6, "disagree": 0}, "mean_difference": 0.165, "mean_absolute_difference_as_percent_of_the_mean_size": 10.6, "mean_absolute_difference_in_changes_between_members_as_percent_of_their_mean_size": 4.1}}}, {"quantity": "the reaction energy, in eV", "methods_and_checks": [{"for": ["Si(100)-(2×1), with one NH₂ and one H on each dimer, and every NH₂ on the same side of the row; site 1; (*Si)₂(*SiH)Si(NH₂); bond to NH₂", "α-cristobalite SiO₂(101) with 4.9 NH₂ per nm²; site 1; (*O)₃Si(NH₂); bond to NH₂", "α-cristobalite SiO₂(101) with 4.9 single silanols per nm²; site 1; (*O)₃Si(NH₂); bond to NH₂", "β-Si₃N₄(10-10) with 4.5 NH₂ and 4.5 NH per nm²; site 1; (*N)₃Si(NH₂); bond to NH₂"], "about": "Plane-wave PAW DFT on slabs in VASP 6.6.1, with no zero-point terms. A learned potential proposed the structures, r²SCAN+rVV10 converged them, and any other method is a single point on those. Where 17 saddles from the same search were set against experiments, mostly for small molecules on silicon and metals, r²SCAN+rVV10's energy from the gas was off by 0.38 eV on average (70% of their mean size), and too low in 16. Against seven measured activation energies of eliminations from silanes, halodisilanes and germanes in the gas, r²SCAN+rVV10 with zero-point terms was off by 0.18 eV on average (8%), and missed our mark on the changes between like reactions (0.28 eV off, or about 100% of their mean size). On those molecules ωB97M-V (7%) and CCSD(T) (5%) met our marks. The highest step of one atom's removal didn't predict the measured activation energies of eight whole etches of Si and SiO₂, and missed our mark. Three of those, all by halogens or their atoms, had a stage for which no path to a stable product was found, and the other five were off by 0.8 eV on average (about 80%). These checks, and any counts of repeated searches, are from calculations in our DFT code, another code. The quickest 26 of 28 steps that were searched afresh in both codes had the same sort of outcome, though in one a search found only a part of the path. Their r²SCAN+rVV10 barriers and other energies differed by a mean 0.018 eV (under 2%), and by at most 0.05 eV but for two reaction energies (0.13 and 0.28 eV), whose searches probably found different products. The other 2 weren't compared. RPBE has no dispersion term, so can put a state that dispersion binds, as it does a large adsorbed molecule, far too high. The methods' agreement is therefore also counted without it. A value “on a cluster” is a hybrid's on the slab, corrected to the named method on a cluster that is cut from it, and so isn't independent of that hybrid's."}, {"for": ["amorphous Si₂N₂O with 1.7 NH₂, 3.4 OH and 3.4 NH per nm²; site 2; (*N)(*O)₂Si(NH₂); bond to NH₂", "amorphous Si₃N₄ with 4.3 NH₂ and 4.3 NH per nm²; site 1; (*N)₃Si(NH₂); bond to NH₂", "amorphous Si₃N₄ with 4.3 NH₂ and 4.3 NH per nm²; site 2; (*N)₂(*NH)Si(NH₂); bond to NH₂", "amorphous Si₃N₄ with 4.3 NH₂ and 4.3 NH per nm²; site 3; (*N)₃Si(NH₂); bond to NH₂"], "about": "Plane-wave PAW DFT on slabs in VASP 6.6.1, with no zero-point terms. A learned potential proposed the structures, r²SCAN+rVV10 converged them, and any other method is a single point on those. Where 17 saddles from the same search were set against experiments, mostly for small molecules on silicon and metals, r²SCAN+rVV10's energy from the gas was off by 0.38 eV on average (70% of their mean size), and too low in 16. Against seven measured activation energies of eliminations from silanes, halodisilanes and germanes in the gas, r²SCAN+rVV10 with zero-point terms was off by 0.18 eV on average (8%), and missed our mark on the changes between like reactions (0.28 eV off, or about 100% of their mean size). On those molecules ωB97M-V (7%) and CCSD(T) (5%) met our marks. The highest step of one atom's removal didn't predict the measured activation energies of eight whole etches of Si and SiO₂, and missed our mark. Three of those, all by halogens or their atoms, had a stage for which no path to a stable product was found, and the other five were off by 0.8 eV on average (about 80%). These checks, and any counts of repeated searches, are from calculations in our DFT code, another code. The quickest 26 of 28 steps that were searched afresh in both codes had the same sort of outcome, though in one a search found only a part of the path. Their r²SCAN+rVV10 barriers and other energies differed by a mean 0.018 eV (under 2%), and by at most 0.05 eV but for two reaction energies (0.13 and 0.28 eV), whose searches probably found different products. The other 2 weren't compared. RPBE has no dispersion term, so can put a state that dispersion binds, as it does a large adsorbed molecule, far too high. The methods' agreement is therefore also counted without it."}], "members": [{"member": "Si(100)-(2×1), with one NH₂ and one H on each dimer, and every NH₂ on the same side of the row; site 1; (*Si)₂(*SiH)Si(NH₂); bond to NH₂", "r²SCAN+rVV10": -0.84, "CCSD(T) on a cluster": -0.78, "HSE06-D3(BJ)": -0.74, "rev-vdW-DF2": -0.79, "RPBE": -0.9, "ωB97M-V on a cluster": -0.81}, {"member": "amorphous Si₂N₂O with 1.7 NH₂, 3.4 OH and 3.4 NH per nm²; site 2; (*N)(*O)₂Si(NH₂); bond to NH₂", "note": "Its own record lists a doubt.", "r²SCAN+rVV10": -0.91, "HSE06-D3(BJ)": -0.82, "rev-vdW-DF2": -0.83, "RPBE": -0.94}, {"member": "amorphous Si₃N₄ with 4.3 NH₂ and 4.3 NH per nm²; site 1; (*N)₃Si(NH₂); bond to NH₂", "note": "Its own record lists a doubt.", "r²SCAN+rVV10": -1.07, "HSE06-D3(BJ)": -0.96, "rev-vdW-DF2": -1.0, "RPBE": -1.16}, {"member": "amorphous Si₃N₄ with 4.3 NH₂ and 4.3 NH per nm²; site 2; (*N)₂(*NH)Si(NH₂); bond to NH₂", "note": "Its own record lists a doubt.", "r²SCAN+rVV10": -1.01, "HSE06-D3(BJ)": -0.89, "rev-vdW-DF2": -0.92, "RPBE": -1.11}, {"member": "amorphous Si₃N₄ with 4.3 NH₂ and 4.3 NH per nm²; site 3; (*N)₃Si(NH₂); bond to NH₂", "note": "Its own record lists a doubt.", "r²SCAN+rVV10": -1.06, "HSE06-D3(BJ)": -0.95, "rev-vdW-DF2": -0.98, "RPBE": -1.18}, {"member": "α-cristobalite SiO₂(101) with 4.9 NH₂ per nm²; site 1; (*O)₃Si(NH₂); bond to NH₂", "note": "Its own record lists a doubt. It's to the lowest product found. The path's own is -0.72 eV in r²SCAN+rVV10.", "r²SCAN+rVV10": -0.85, "HSE06-D3(BJ)": -0.76, "rev-vdW-DF2": -0.75, "RPBE": -0.91}, {"member": "α-cristobalite SiO₂(101) with 4.9 single silanols per nm²; site 1; (*O)₃Si(NH₂); bond to NH₂", "note": "Its own record lists a doubt. In its adsorbed complex a proton is shared or has passed to a base. It's to the lowest product found. The path's own is -0.62 eV in r²SCAN+rVV10.", "r²SCAN+rVV10": -0.73, "HSE06-D3(BJ)": -0.64, "rev-vdW-DF2": -0.63, "RPBE": -0.84}, {"member": "β-Si₃N₄(10-10) with 4.5 NH₂ and 4.5 NH per nm²; site 1; (*N)₃Si(NH₂); bond to NH₂", "note": "In its adsorbed complex a proton is shared or has passed to a base. It's to the lowest product found. The path's own is -0.97 eV in r²SCAN+rVV10.", "r²SCAN+rVV10": -1.13, "HSE06-D3(BJ)": -1.01, "rev-vdW-DF2": -1.03, "RPBE": -1.19}], "agreement": {"margin": 0.03, "all methods but CCSD(T) on a cluster and RPBE and ωB97M-V on a cluster": {"on_each_member's_sign": {"agree": 8, "disagree": 0}, "on_each_pair's_order": {"agree": 25, "disagree": 0, "too_close_to_tell": 3}}, "all methods": {"on_each_member's_sign": {"agree": 8, "disagree": 0}, "on_each_pair's_order": {"agree": 23, "disagree": 0, "too_close_to_tell": 5}}, "HSE06-D3(BJ) against r²SCAN+rVV10": {"on_each_member's_sign": {"agree": 8, "disagree": 0}, "on_each_pair's_order": {"agree": 26, "disagree": 0, "too_close_to_tell": 2}, "mean_difference": 0.104, "mean_absolute_difference_as_percent_of_the_mean_size": 10.9, "mean_absolute_difference_in_changes_between_members_as_percent_of_their_mean_size": 9.2}, "rev-vdW-DF2 against r²SCAN+rVV10": {"on_each_member's_sign": {"agree": 8, "disagree": 0}, "on_each_pair's_order": {"agree": 25, "disagree": 0, "too_close_to_tell": 3}, "mean_difference": 0.0837, "mean_absolute_difference_as_percent_of_the_mean_size": 8.8, "mean_absolute_difference_in_changes_between_members_as_percent_of_their_mean_size": 12.2}, "RPBE against r²SCAN+rVV10": {"on_each_member's_sign": {"agree": 8, "disagree": 0}, "on_each_pair's_order": {"agree": 23, "disagree": 0, "too_close_to_tell": 5}, "mean_difference": -0.0787, "mean_absolute_difference_as_percent_of_the_mean_size": 8.3, "mean_absolute_difference_in_changes_between_members_as_percent_of_their_mean_size": 22.0}}}]}